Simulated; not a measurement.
{"material": "amorphous SiO₂/largely crystalline HfO₂ with an oxide layer of 75% B and 25% Ti", "family": "dipole layers between amorphous silica and largely crystalline hafnia", "design": {"dopant": "B", "codopant": "Ti", "share": 25}, "added_cations_1e14_per_cm2": {"B": 5.44, "Ti": 1.81}, "method": "Learned potentials made this structure. NEP89 quenched the two films, and PET-MAD relaxed them, and then, with every mass set to 25 u, melted the middle of the stack at 5000 K, held it at 3200 K for 4.5 ps, cooled it to 1400 K in 9 ps and then to 100 K, and relaxed it. r²SCAN at 500 eV (PAW, Γ point, dipole correction) then relaxed it for up to 12 steps, towards 0.12 eV/Å. Atoms tagged 0 stayed where the potentials put them, and those tagged 2 moved as one body. The undoped stacks' and crystalline oxides' values were calculated beforehand in the DFT code, with the same PAW files. A threshold shift is the vacuum step of a blank, which is the same stack with a layer of HfO₂, less this stack's.", "check_against_measurements": "This method missed its check: for six elements, differences between mean shifts were 0.32 V off, where 0.25 was allowed and predicting no change gives 0.44. That supports a large change's direction, and not its size. The other quantities are unchecked. No measured shift was compared for B. Measured with Ti alone, in other stacks: about +0.25 V for 1 nm of its oxide (Maeng et al., Applied Physics Letters 96, 082905, 2010).", "limits": "There is no silicon channel, gate metal or fixed charge, and the layer was put at the interface by hand. The potentials have no explicit long-range electrostatics. PET-MAD's energies favour large dipoles more than r²SCAN's do, so it probably exaggerates differences between layers. The slab's free faces can set its gap. The melt's height is fixed by an assumed volume for each oxide, which the added thickness mostly repeats.", "note": "This is one small glass. Its step scatters from glass to glass by 0.6 to 1.2 V, depending on the layer, so only the mean of many is a prediction. A state's shares are as the DFT code divides it among the atoms, and another division would give other shares.", "zero_of_the_shifts": "The blank only adds HfO₂ to HfO₂, which should shift nothing, yet its vacuum step lies 0.26 ± 0.05 V from that of the stack with no layer, for an unknown cause. So the zero of these shifts is unsure by about that much, and those from the blank were mostly more negative than the measured ones. This layer's mean shift is negative from the blank and positive from the stack with no layer, so the calculation doesn't show which way it moves a threshold.", "threshold_shift_of_all_cells_V": {"mean": -0.088, "standard_error": 0.072, "cells": 128, "mean_from_the_stack_with_no_layer": 0.177}, "r2SCAN": {"vacuum_step_hafnia_less_silica_eV": -1.908, "slab_gap_eV": 3.586, "highest_filled_state_shares": {"O": 0.96, "Si": 0.04, "Hf": 0.0, "Ti": 0.0, "B": 0.0}, "lowest_empty_state_shares": {"O": 0.19, "Si": 0.01, "Hf": 0.01, "Ti": 0.78, "B": 0.01}, "threshold_shift_V": 0.52, "largest_force_left_eV_per_angstrom": 0.094, "dopants": {"B": {"effective_coordination_number": 2.97, "oxygen_bond_angstrom": 1.37, "share_of_its_oxygens_on_Si": 0.11, "share_of_its_oxygens_on_Hf": 0.83}, "Ti": {"effective_coordination_number": 4.53, "oxygen_bond_angstrom": 1.9, "share_of_its_oxygens_on_Si": 0.33, "share_of_its_oxygens_on_Hf": 0.56}}, "Si_O_Si_bridges": 45, "oxygens_on_one_Si": 6, "O_O_bonds": 0}, "structure_from_the_learned_potentials": {"cell_angstrom": [10.5, 10.5, 29.0], "elements": "O O O Si O O Si Si O O O O O O Si O O Si Si O O O Si O O Si Si Si Si O O O Si Si O O O O O O O O O Si O Si O O O O O O Si Si Si O Si O Si O Si O O Si O Si Si O O O O O O O Hf O O O Hf O O O Hf O O O O Hf Hf Hf O Hf Hf Hf O Hf Hf O Hf O Hf Hf O O O Hf Hf O O O O O Hf O O O Hf O O O Hf Hf O Hf O Hf Hf O O O O O O O O O Hf O O O O O O O O O Ti B O B O O Ti B B O O B O O B O O O O", "tags": "001010111011001110000110000011110101011110001100110011000111111100001100212122211211121222112121112111212212211112122212222121111112221122221212111111111111111111111", "positions_angstrom": [[1.993, 1.491, 9.05], [4.124, 2.274, 7.653], [3.038, 8.881, 13.13], [9.264, 4.665, 6.129], [9.144, 8.835, 10.212], [5.684, 2.677, 5.622], [4.77, 9.852, 9.681], [3.961, 3.79, 11.472], [8.051, 0.378, 10.759], [8.797, 4.752, 7.683], [7.415, 8.66, 12.315], [0.663, 5.911, 10.09], [2.145, 7.383, 8.113], [10.11, 0.345, 8.805], [6.672, 5.115, 10.907], [10.464, 7.54, 12.157], [3.429, 3.532, 9.956], [0.971, 0.713, 8.043], [4.201, 2.12, 6.047], [4.209, 0.537, 5.685], [8.827, 8.846, 6.138], [4.364, 2.375, 12.156], [8.73, 10.185, 9.408], [0.707, 1.694, 6.76], [6.186, 9.282, 6.118], [2.077, 8.446, 6.88], [9.853, 7.606, 6.448], [4.667, 9.713, 6.506], [5.539, 1.51, 11.52], [2.479, 6.824, 11.641], [7.923, 4.568, 11.799], [6.662, 4.601, 9.358], [0.854, 7.152, 9.078], [8.33, 3.042, 11.382], [7.365, 2.613, 7.752], [5.195, 4.83, 11.469], [4.688, 10.034, 8.094], [3.561, 9.123, 10.5], [0.544, 5.06, 12.633], [1.053, 8.483, 10.047], [1.232, 0.28, 14.952], [10.065, 7.369, 8.075], [2.804, 2.816, 5.474], [7.881, 3.848, 8.67], [4.968, 0.88, 10.156], [7.518, 10.261, 12.199], [1.689, 9.894, 7.485], [1.978, 3.761, 7.751], [9.352, 2.29, 12.358], [7.032, 6.656, 10.736], [3.549, 8.567, 6.205], [7.71, 10.076, 8.142], [3.463, 8.099, 11.777], [1.59, 4.049, 13.379], [2.926, 2.761, 8.62], [8.186, 3.61, 5.456], [1.425, 3.113, 6.366], [6.078, 8.968, 10.069], [10.463, 8.855, 11.19], [0.211, 10.219, 12.054], [6.356, 7.958, 11.304], [6.798, 2.469, 11.304], [6.022, 0.309, 12.481], [0.926, 6.304, 11.679], [9.304, 6.249, 5.712], [7.235, 2.443, 6.13], [7.643, 9.903, 6.531], [7.726, 0.898, 5.84], [8.829, 3.171, 9.828], [2.915, 4.349, 12.524], [0.268, 4.088, 5.795], [0.856, 7.983, 5.897], [8.24, 4.917, 23.492], [9.608, 8.008, 19.915], [1.696, 3.164, 23.116], [9.188, 6.699, 17.517], [8.238, 1.418, 23.488], [0.225, 10.166, 21.73], [9.611, 8.415, 22.017], [4.357, 1.105, 19.953], [4.12, 10.124, 17.818], [0.223, 3.167, 21.729], [5.851, 2.561, 15.971], [3.238, 7.043, 14.695], [1.675, 10.455, 17.373], [2.948, 10.172, 21.533], [4.073, 8.397, 19.87], [1.697, 10.166, 23.118], [1.697, 6.664, 23.112], [6.948, 6.665, 23.12], [6.636, 6.555, 17.782], [2.709, 5.734, 16.095], [4.363, 8.417, 22.014], [2.729, 10.376, 19.273], [2.991, 8.417, 23.484], [10.32, 10.33, 16.522], [8.08, 6.527, 19.393], [10.165, 9.815, 18.66], [6.944, 3.165, 23.116], [1.052, 6.748, 16.843], [7.955, 3.294, 19.392], [2.67, 6.676, 19.483], [0.548, 1.416, 23.544], [6.321, 8.762, 16.368], [2.991, 4.915, 23.482], [9.611, 1.416, 22.017], [2.597, 3.505, 19.371], [5.8, 8.419, 23.544], [5.473, 3.164, 21.726], [6.948, 3.545, 17.502], [8.472, 0.27, 17.263], [9.494, 1.263, 15.108], [5.272, 4.914, 18.16], [2.949, 6.667, 21.528], [4.986, 4.917, 16.031], [5.475, 6.667, 21.73], [4.358, 1.415, 22.016], [0.55, 4.918, 23.542], [1.46, 8.456, 19.42], [8.199, 10.166, 21.533], [6.946, 10.166, 23.116], [9.609, 4.916, 22.017], [8.241, 8.416, 23.49], [7.614, 7.404, 16.19], [0.55, 8.413, 23.543], [5.251, 8.485, 18.078], [8.153, 10.463, 19.146], [1.797, 4.484, 14.914], [1.487, 5.11, 19.678], [1.879, 1.671, 19.318], [6.704, 4.947, 19.691], [8.197, 6.666, 21.534], [0.225, 6.665, 21.722], [5.799, 4.915, 23.541], [9.137, 1.64, 19.819], [4.092, 5.069, 19.891], [4.362, 4.915, 22.012], [5.797, 1.415, 23.543], [2.944, 3.161, 21.529], [2.99, 1.417, 23.492], [7.009, 8.718, 19.151], [8.195, 3.169, 21.532], [3.957, 6.819, 17.804], [5.477, 10.167, 21.724], [6.85, 6.102, 14.969], [3.034, 4.429, 17.613], [2.888, 0.281, 15.947], [5.26, 1.797, 19.206], [4.978, 7.581, 12.041], [6.052, 5.002, 15.088], [8.433, 0.161, 13.491], [1.217, 2.469, 13.302], [0.02, 1.127, 13.312], [10.295, 7.224, 16.828], [3.284, 8.358, 14.38], [4.07, 1.681, 15.82], [4.728, 2.857, 18.519], [8.228, 0.942, 14.643], [9.822, 8.345, 16.068], [6.603, 1.498, 19.254], [0.116, 8.726, 19.314], [6.298, 3.81, 14.503], [9.211, 4.87, 19.748], [7.049, 1.265, 15.149], [3.584, 9.253, 15.366]]}, "structure_after_r2SCAN": {"cell_angstrom": [10.5, 10.5, 29.0], "elements": "O O O Si O O Si Si O O O O O O Si O O Si Si O O O Si O O Si Si Si Si O O O Si Si O O O O O O O O O Si O Si O O O O O O Si Si Si O Si O Si O Si O O Si O Si Si O O O O O O O Hf O O O Hf O O O Hf O O O O Hf Hf Hf O Hf Hf Hf O Hf Hf O Hf O Hf Hf O O O Hf Hf O O O O O Hf O O O Hf O O O Hf Hf O Hf O Hf Hf O O O O O O O O O Hf O O O O O O O O O Ti B O B O O Ti B B O O B O O B O O O O", "tags": "001010111011001110000110000011110101011110001100110011000111111100001100212122211211121222112121112111212212211112122212222121111112221122221212111111111111111111111", "positions_angstrom": [[1.993, 1.491, 9.05], [4.124, 2.274, 7.653], [2.838, 9.085, 12.925], [9.264, 4.665, 6.129], [9.086, 8.825, 10.195], [5.684, 2.677, 5.622], [4.74, 9.884, 9.671], [3.934, 3.846, 11.467], [8.061, 0.403, 10.77], [8.797, 4.752, 7.683], [7.376, 8.728, 12.382], [0.655, 5.901, 10.057], [2.145, 7.383, 8.113], [10.11, 0.345, 8.805], [6.626, 5.183, 10.871], [10.424, 7.536, 12.14], [3.4, 3.54, 9.963], [0.971, 0.713, 8.043], [4.201, 2.12, 6.047], [4.209, 0.537, 5.685], [8.827, 8.846, 6.138], [4.371, 2.454, 12.182], [8.722, 10.201, 9.408], [0.707, 1.694, 6.76], [6.186, 9.282, 6.118], [2.077, 8.446, 6.88], [9.853, 7.606, 6.448], [4.667, 9.713, 6.506], [5.495, 1.557, 11.493], [2.448, 6.841, 11.615], [7.844, 4.611, 11.786], [6.682, 4.672, 9.326], [0.854, 7.152, 9.078], [8.27, 3.095, 11.364], [7.365, 2.613, 7.752], [5.131, 4.918, 11.389], [4.688, 10.034, 8.094], [3.512, 9.084, 10.366], [0.48, 5.033, 12.504], [1.008, 8.482, 10.05], [0.921, 0.354, 14.753], [10.065, 7.369, 8.075], [2.804, 2.816, 5.474], [7.881, 3.848, 8.67], [4.852, 0.91, 10.173], [7.5, 10.33, 12.213], [1.689, 9.894, 7.485], [1.978, 3.761, 7.751], [9.238, 2.353, 12.383], [6.949, 6.738, 10.78], [3.549, 8.567, 6.205], [7.71, 10.076, 8.142], [3.378, 8.16, 11.699], [1.516, 4.048, 13.272], [2.926, 2.761, 8.62], [8.186, 3.61, 5.456], [1.425, 3.113, 6.366], [6.059, 9.062, 10.137], [10.397, 8.851, 11.174], [0.091, 10.236, 12.006], [6.296, 8.04, 11.368], [6.748, 2.502, 11.202], [5.996, 0.373, 12.462], [0.894, 6.318, 11.633], [9.304, 6.249, 5.712], [7.235, 2.443, 6.13], [7.643, 9.903, 6.531], [7.726, 0.898, 5.84], [8.827, 3.203, 9.836], [2.902, 4.409, 12.544], [0.268, 4.088, 5.795], [0.856, 7.983, 5.897], [7.683, 5.313, 23.242], [9.049, 8.468, 19.644], [1.139, 3.56, 22.866], [8.664, 7.019, 17.298], [7.681, 1.813, 23.238], [-0.333, 10.561, 21.48], [9.054, 8.81, 21.767], [3.864, 1.415, 19.705], [3.649, 10.486, 17.555], [-0.335, 3.562, 21.479], [5.558, 2.924, 15.591], [2.731, 7.287, 14.5], [1.283, 10.817, 17.158], [2.39, 10.568, 21.283], [3.541, 8.803, 19.609], [1.14, 10.561, 22.868], [1.14, 7.059, 22.862], [6.39, 7.06, 22.87], [6.107, 6.946, 17.52], [2.216, 5.991, 15.892], [3.806, 8.813, 21.764], [2.236, 10.73, 19.045], [2.434, 8.813, 23.234], [9.944, 10.626, 16.334], [7.531, 6.907, 19.138], [9.757, 10.303, 18.493], [6.386, 3.56, 22.866], [0.545, 6.971, 16.664], [7.446, 3.667, 19.141], [2.134, 7.027, 19.231], [-0.009, 1.812, 23.294], [5.873, 9.184, 16.175], [2.434, 5.31, 23.232], [9.053, 1.811, 21.767], [2.095, 3.854, 19.156], [5.242, 8.814, 23.294], [4.916, 3.56, 21.476], [6.438, 3.872, 17.207], [8.001, 0.466, 16.986], [9.34, 1.656, 15.022], [4.739, 5.26, 17.901], [2.392, 7.062, 21.278], [4.478, 5.324, 15.791], [4.918, 7.062, 21.48], [3.801, 1.81, 21.766], [-0.007, 5.314, 23.292], [0.936, 8.809, 19.194], [7.641, 10.561, 21.283], [6.389, 10.561, 22.866], [9.052, 5.311, 21.767], [7.684, 8.811, 23.24], [7.132, 7.819, 15.942], [-0.007, 8.808, 23.293], [4.749, 8.808, 17.828], [7.661, 10.797, 18.882], [1.546, 4.52, 14.811], [0.964, 5.46, 19.404], [1.38, 2.025, 19.11], [6.185, 5.315, 19.414], [7.64, 7.061, 21.284], [-0.332, 7.06, 21.472], [5.242, 5.311, 23.291], [8.596, 2.02, 19.564], [3.566, 5.49, 19.661], [3.805, 5.311, 21.762], [5.24, 1.81, 23.293], [2.387, 3.556, 21.279], [2.432, 1.812, 23.242], [6.481, 9.057, 18.941], [7.638, 3.564, 21.282], [3.425, 7.17, 17.563], [4.92, 10.562, 21.474], [6.287, 6.572, 14.729], [2.601, 4.74, 17.407], [2.647, 0.51, 15.813], [4.771, 2.144, 18.991], [4.896, 7.72, 12.101], [5.515, 5.455, 14.835], [8.344, 0.266, 13.56], [1.231, 2.463, 13.112], [-0.014, 1.163, 13.235], [9.808, 7.502, 16.639], [2.931, 8.586, 14.198], [3.811, 1.908, 15.582], [4.242, 3.278, 18.46], [8.116, 1.324, 14.478], [9.415, 8.65, 15.902], [6.106, 1.82, 18.967], [-0.385, 9.154, 19.1], [5.798, 4.289, 14.206], [8.676, 5.25, 19.52], [6.923, 1.826, 14.769], [3.268, 9.451, 15.204]]}, "run_times": ["melt and quench of 2 cells with the learned potential PET-MAD, 64 runs (165 atoms): 2,406 to 5,073 s each on 4 vCPUs (AMD EPYC, Intel Xeon).", "r²SCAN relaxation, 128 runs (165 atoms): 118 to 1,093 s each on 16 vCPUs (AMD EPYC, Intel Xeon).", "HSE06 single point, 4 runs (165 atoms): 463 to 652 s each on 16 vCPUs (AMD EPYC, Intel Xeon)."]}